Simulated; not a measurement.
{"formula": "Ta6W3Mo", "space_group": "P2_1/m", "property": "plasma frequency and Fermi velocity", "method": {"name": "r²SCAN", "program": "The DFT code and BoltzTraP2 26.3.1", "known_error": "In our tests on 28 metals, its plasma frequencies missed the measured ones by 13% in the median and were mostly too high, most of all in the magnets Fe and FeSn, at 1.7 and 2.6 times the measured."}, "notes": ["The sums over the Fermi surface are at 300 K, without spin–orbit coupling. The plasma frequency is Drude's, unscreened. All electrons are taken to have one mean free path λ, which isn't calculated. Correlations that make electrons heavier are left out."], "caution": "Some of these results are doubtful; see the notes after them.", "values": {"plasma_frequency_eV": 5.52, "rms_fermi_velocity_1e5_m_per_s": 4.8, "resistivity_times_mean_free_path_1e-16_ohm_m2": 8.55, "lowest_plasma_frequency_eV": 5.12, "highest_plasma_frequency_eV": 5.85, "resistivity_times_mean_free_path_along_best_axis_1e-16_ohm_m2": 7.95, "resistivity_times_mean_free_path_along_worst_axis_1e-16_ohm_m2": 9.81}, "structure": {"cell": {"a": 7.947, "b": 4.577, "c": 9.723, "beta": 105.96}, "sites": [["Ta", "2e", 0.046, 0.25, 0.4007], ["Ta", "2e", 0.2514, 0.25, 0.9971], ["Ta", "2e", 0.3496, 0.25, 0.301], ["Ta", "2e", 0.4461, 0.25, 0.6027], ["Ta", "2e", 0.6528, 0.25, 0.1976], ["Ta", "2e", 0.8538, 0.25, 0.8024], ["W", "2e", 0.1488, 0.25, 0.6992], ["W", "2e", 0.7466, 0.25, 0.501], ["W", "2e", 0.9531, 0.25, 0.1012], ["Mo", "2e", 0.5516, 0.25, 0.8987]], "relaxed_in": "r²SCAN", "starting_structure": "a calculated one from the Alexandria database"}, "ground_state": {"method": "r²SCAN", "program": "dft", "energy_above_hull_meV_per_atom": 21, "magnetic_order": "none"}, "notes_on_the_results": {"notes": ["The plasma frequency is 5.85 eV at 7° from the normal to the bc plane, 5.56 along b and 5.12 at 7° from c, with a root mean square of 5.52. On their own k-mesh, these sums have 0.86 states per eV and atom at the Fermi level.", "The resistivity times λ is 7.95 × 10⁻¹⁶ Ω m² at 4° from a, 8.11 along b and 9.81 at 4° from the normal to the ab plane, with a harmonic mean of 8.55.", "These figures aren't quite converged: between the two densest k-meshes that were used, the lowest, the middle and the highest plasma frequency differ by 0.22, 0.19 and 0.12 eV, and their root mean square by 3%.", "A check of the slopes at some points suggests that the interpolation makes the plasma frequency about 4% too low."]}, "run_times": {"this_property": ["r²SCAN single point with band energies, 28 runs (20 atoms, 140 k-points): from 27 s (bands at 63 k-points) to 3.4 min (bands at 723 k-points) on 16 vCPUs (Intel Xeon), summing to 39 min.", "BoltzTraP2, band interpolation and Boltzmann transport, 4 runs (20 atoms): from 3 s (14 bands, 63 irreducible k-points) to 12 s (15 bands, 1,276 irreducible k-points) on 4 vCPUs (Intel Xeon), summing to 27 s.", "BoltzTraP2, band interpolation and Boltzmann transport, 2 runs (20 atoms, 15 bands): 31 s (3,321 irreducible k-points) and 4.0 min (9,389 irreducible k-points) on 32 vCPUs (Intel Xeon).", "Together these used 13 vCPU-hours."]}}